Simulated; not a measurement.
{"formula": "NiNpCl6", "space_group": "P-31m", "property": "relaxed structure and formation energy", "method": {"name": "r²SCAN+U+rVV10 (U = 2.4 eV on Ni)", "program": "dft", "known_error": "On oxides and halides with a U in our tests, it missed measured formation enthalpies by 0.03 eV per atom and volumes by 2% on average."}, "notes": ["A learned potential took the relaxation's first steps, and DFT finished it. No distortion of lower symmetry was looked for, except any that an order of spins or orbitals brings, so the crystal may be unstable against one.", "The hull is built from a list of measured and predicted phases of these elements, in the same method. Most of those were relaxed by a learned potential and then loosely by DFT, which in a few left the potential's cell as it was.", "The energies of the metals with a U, and of O₂, F₂ and Cl₂, each have a shift that is fitted to measured formation enthalpies.", "The formation energy is relative to Ni's fitted energy, α-Np and Cl₂'s fitted energy.", "Our list of phases has no other structure of this formula, so none was compared.", "A partly filled 5f shell has several states in r²SCAN, and a calculation can end in one that is up to 0.1 eV per atom above the lowest, with another gap and another ranking of the magnetic orders.", "The moments on neptunium are the spins alone, without the orbital moment, which opposes the spin and is usually as large or larger. The real moments on neptunium, and their order, may be quite different, or they may vanish.", "Neptunium has no stable isotope, so this crystal is radioactive.", "Its gap is called direct or indirect in the zone of the magnetic cell, which is twice as large as the crystal's primitive cell and folds its bands. r²SCAN puts the filled 5f levels of neptunium too high and the empty ones too low, so the real gap may be much wider than r²SCAN's, as it was by 1.5 to 2 eV in our tests of three dioxides.", "r²SCAN+U+rVV10 can choose the wrong magnetic order, or give one to a crystal that really has none."], "caution": "Some of these results are doubtful; see the notes after them.", "values": {"formation_energy_eV_per_atom": -1.636, "energy_above_hull_meV_per_atom": 64, "band_gap_eV": 1.65, "gap_is_direct": false, "least_direct_gap_eV": 1.69, "density_g_per_cm3": 3.96, "volume_Å3_per_atom": 26.68, "magnetic_order": "antiferromagnetic", "kind_of_order_is_decided_in_this_method": false, "net_moment_μB_per_formula_unit": 0.0, "dimensions_of_bonding": 1, "is_polar": false, "nearest_neighbours_Å": {"Ni–Cl": 2.43, "Np–Cl": 2.61}, "neighbours": {"Ni": "6 Cl at 2.43 Å and 2 Np at 3.17 Å [NiCl₆ octahedron]", "Np": "6 Cl at 2.61 Å and 2 Ni at 3.17 Å [NpCl₆ octahedron, angles 81 to 99°]", "Cl": "1 Ni at 2.43 Å and 1 Np at 2.61 Å"}, "lowest_mixture_of_other_formulas": [{"formula": "NpCl4", "space_group": "I4_1/a", "share_of_atoms": 0.625, "formation_energy_eV_per_atom": -2.096, "structure_is_by_analogy": true}, {"formula": "NiCl2", "space_group": "R-3m", "share_of_atoms": 0.375, "formation_energy_eV_per_atom": -1.039, "structure_is_from": "the Materials Project"}], "energy_above_that_mixture_meV_per_atom": 64}, "structure": {"cell": {"a": 6.232, "c": 6.347}, "sites": [["Ni", "1a", 0, 0, 0], ["Np", "1b", 0, 0, 0.5], ["Cl", "6k", 0.3132, 0, 0.2273]], "relaxed_in": "r²SCAN+U+rVV10 (U = 2.4 eV on Ni)", "before_relaxation": {"source": "a calculated one from the Alexandria database", "space_group": "C2/m", "cell": {"a": 6.899, "b": 11.824, "c": 6.304, "beta": 91.79}, "sites": [["Ni", "2a", 0, 0, 0], ["Np", "2c", 0, 0, 0.5], ["Cl", "4i", 0.2828, 0, 0.7811], ["Cl", "8j", 0.142, 0.1429, 0.2337]]}}, "notes_on_the_results": {"notes": ["The crystal's relaxation began in space group C2/m with 8 atoms in the primitive cell, and ended within 0.03 Å of the higher symmetry of space group P-31m.", "Through its 6 Cl, Ni shares faces with 2 Np. Through its 6 Cl, Np shares faces with 2 Ni.", "The strongest bonds, judged by their lengths, form chains, and the shortest contact between those is Cl–Cl at 3.71 Å.", "The NpCl₄ in the mixture lies 5 meV per atom below a measured form, which is in space group I4_1/amd (COD 4031207).", "The magnetic order is undecided, since the lowest states are too close to rank with confidence.", "Occupations of the d shells' natural orbitals, out of 1 for each spin, with U = 2.4 eV on Ni: Ni, majority 1.00 × 4, 0.99 and minority 1.00 × 2, 0.98, 0.19 × 2.", "Its bands and formation energy have no values with spin–orbit coupling, since the further runs for that didn't find the crystal's magnetic state again. In r²SCAN+U+rVV10 their gaps are 1.63 eV with it and 1.47 eV without it, on their own k-mesh."]}, "run_times": {"relaxation_and_ground_state": ["The learned potential PET-OMat, first guess at the structure, which DFT may not use (8 atoms): 11 s on 4 vCPUs (AMD EPYC).", "r²SCAN+U+rVV10 single point, 10 runs: from 39 s (8 atoms, 45 k-points, light settings) to 4.1 min (16 atoms, 24 k-points, spin-polarised, light settings) on 4 vCPUs (Intel Xeon), summing to 21 min.", "r²SCAN+U+rVV10 single point, 14 runs (spin-polarised): from 14 s (8 atoms, 120 k-points, light settings) to 4.8 min (16 atoms, 90 k-points) on 16 vCPUs, summing to 19 min.", "r²SCAN+U+rVV10 relaxation, 9 runs (spin-polarised): from 1.9 min (16 atoms, 24 k-points, 2 steps) to 17 min (16 atoms, 24 k-points, 11 steps) on 16 vCPUs, summing to 54 min.", "r²SCAN+U+rVV10 relaxation, 5 runs (spin-polarised): from 4.1 min (16 atoms, 90 k-points, 2 steps) to 32 min (32 atoms, 48 k-points, 5 steps) on 32 vCPUs (Intel Xeon), summing to 67 min.", "r²SCAN+U+rVV10 relaxation, with its SCF unconverged, 4 runs (spin-polarised): from 1.9 min (16 atoms, 90 k-points) to 7.7 min (32 atoms, 48 k-points) on 16 vCPUs, summing to 19 min.", "r²SCAN+U+rVV10 single point with band energies, 4 runs (16 atoms, spin-polarised): from 74 s (90 k-points, bands at 15 k-points) to 6.0 min (18 k-points, bands at 12 k-points) on 16 vCPUs (Intel Xeon), summing to 10 min.", "r²SCAN+U+rVV10+SOC single point with band energies (16 atoms, 18 k-points, bands at 12 k-points): 12 min on 16 vCPUs (Intel Xeon).", "Together these used 68 vCPU-hours."]}}